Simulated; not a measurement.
{"formula": "C14H13CuN5O2", "space_group": "P-1", "property": "relaxed structure and formation energy", "method": {"name": "r²SCAN+rVV10", "program": "dft", "known_error": "On molecular and organic crystals with hydrogen in our tests, none with a Hubbard U, it put 14 formation energies 0.1 eV per atom below their measured enthalpies, and made volumes 5% too small, on average. Its competing phases and elements may have used any of our builds. Put on one zero, their energies agreed within 0.13 meV per atom in nine of ten, but about one magnetic run in fifty ended in another state."}, "notes": ["The hull is built from a list of measured and predicted phases of these elements, in the same method. Most of those were relaxed by a learned potential and then loosely by DFT, which in a few left the potential's cell as it was.", "In our tests the cohesive energies of 22 transition metals missed by 0.4 eV per atom on average, and a compound carries its elements' errors in proportion.", "The formation energy leaves out zero-point energy, which matters with so much hydrogen.", "The cohesive energy is relative to free atoms, and not to free molecules.", "An organic compound can lie far above the hull and still keep, since its bonds change only over high barriers.", "The groups are judged by their atoms' distances, and leave out bonds to metals.", "A label such as C1 counts that element's sites, in the structure's order.", "The formation energy is relative to fcc Cu, graphite, O₂ molecules, N₂ molecules and H₂ molecules.", "Our list of phases has no other structure of this formula, so none was compared.", "r²SCAN makes azides too stable beside N₂. In our tests without dispersion, 11 metal azides all came out below their measured formation enthalpies (Gray and Waddington, 1956, Proc. R. Soc. Lond. A 235, 106), by 0.5 to 1.1 eV for each N₃ group. So an azide can seem stable though the real one would release energy by giving off N₂.", "r²SCAN binds monovalent Cu in oxides too weakly against divalent Cu and the metal, by about 0.1 eV for each Cu atom in our test against measurement. So it makes Cu₂O unstable against CuO and Cu, though the real one is stable.", "Without a U, the gap in r²SCAN+rVV10 of a compound with moments on an open d shell can be several times too narrow.", "r²SCAN+rVV10 can choose the wrong magnetic order, or give one to a crystal that really has none."], "values": {"formation_energy_eV_per_atom": -0.045, "energy_above_hull_meV_per_atom": 284, "cohesive_energy_eV_per_atom": 4.96, "band_gap_eV": 1.4, "gap_is_direct": false, "least_direct_gap_eV": 1.41, "density_g_per_cm3": 1.77, "volume_Å3_per_atom": 9.32, "magnetic_order": "antiferromagnetic", "kind_of_order_is_decided_in_this_method": true, "net_moment_μB_per_formula_unit": 0.0, "covalent_groups_of_non_metals_per_formula_unit": {"C14H13N2O2": 1, "N3": 1}, "dimensions_of_bonding": 0, "is_polar": false, "nearest_neighbours_Å": {"C–H": 1.08, "N–N": 1.16, "C–N": 1.29, "C–O": 1.3, "C–C": 1.37, "Cu–N": 1.92}, "neighbours": {"Cu": "3 N (1 at 1.92, 1 at 1.95 and 1 at 2.00 Å) and 1 O at 1.92 Å [CuN₃O square, angles 83 to 94°]", "C1": "3 H at 1.09 Å and 1 O at 1.43 Å", "C2 and C4": "1 O at 1.30 to 1.36 Å and 2 C at 1.38 to 1.44 Å", "C3 and C11": "1 H at 1.08 to 1.09 Å, 1 N at 1.29 to 1.34 Å and 1 C at 1.38 to 1.42 Å (N–C–C 122 to 126°)", "C5, C6, C8, C10, C12 and C13": "1 H at 1.08 Å and 2 C at 1.37 to 1.41 Å (C–C–C 119 to 121°)", "C7": "3 C (1 at 1.41, 1 at 1.42 and 1 at 1.43 Å)", "C9": "1 N at 1.34 Å and 2 C at 1.39 and 1.49 Å", "C14": "2 H at 1.10 Å (108° apart), 1 N at 1.45 Å and 1 C at 1.49 Å (N–C–C 110°)", "O1": "2 C at 1.36 and 1.43 Å (117° apart)", "O2": "1 C at 1.30 Å and 1 Cu at 1.92 Å (C–O–Cu 126°)", "N1": "1 N at 1.19 Å and 1 Cu at 1.95 Å (N–N–Cu 120°)", "N2": "2 N at 1.16 and 1.19 Å (177° apart)", "N3": "2 C at 1.34 Å (119° apart) and 1 Cu at 2.00 Å", "N4": "2 C at 1.29 and 1.45 Å (117° apart) and 1 Cu at 1.92 Å", "N5": "1 N at 1.16 Å", "H1, H2, H3, H4, H5, H6, H7, H8, H9, H10, H11, H12 and H13": "1 C at 1.08 to 1.10 Å"}, "lowest_mixture_of_other_formulas": [{"formula": "C", "share_of_atoms": 0.357}, {"formula": "NH4CH2O2N", "space_group": "Ibam", "share_of_atoms": 0.314, "formation_energy_eV_per_atom": -0.731, "structure_is_from": "the Materials Project"}, {"formula": "NH3", "space_group": "P2_13", "share_of_atoms": 0.229, "formation_energy_eV_per_atom": -0.365, "structure_is_from": "the Materials Project"}, {"formula": "C3H6N6", "space_group": "P2_1/c", "share_of_atoms": 0.071, "formation_energy_eV_per_atom": -0.23}, {"formula": "Cu", "share_of_atoms": 0.029}], "energy_above_that_mixture_meV_per_atom": 284}, "structure": {"cell": {"a": 6.484, "b": 10.05, "c": 10.422, "alpha": 88.07, "beta": 82.42, "gamma": 75.69}, "sites": [["Cu", "2i", 0.2097, 0.0113, 0.1434], ["C", "2i", 0.1053, 0.5159, 0.8164], ["C", "2i", 0.2015, 0.271, 0.8183], ["C", "2i", 0.2098, 0.8527, 0.3929], ["C", "2i", 0.2251, 0.1482, 0.8952], ["C", "2i", 0.236, 0.7343, 0.4672], ["C", "2i", 0.2371, 0.2647, 0.6848], ["C", "2i", 0.2812, 0.0215, 0.8259], ["C", "2i", 0.2929, 0.6082, 0.4047], ["C", "2i", 0.2956, 0.7276, 0.2028], ["C", "2i", 0.295, 0.1384, 0.6196], ["C", "2i", 0.3059, 0.8919, 0.8894], ["C", "2i", 0.3153, 0.0189, 0.689], ["C", "2i", 0.3234, 0.6049, 0.2707], ["C", "2i", 0.3255, 0.7308, 0.0583], ["O", "2i", 0.1412, 0.3898, 0.8875], ["O", "2i", 0.1927, 0.1594, 0.0204], ["N", "2i", 0.1194, 0.1432, 0.285], ["N", "2i", 0.2243, 0.2218, 0.301], ["N", "2i", 0.2391, 0.8494, 0.2632], ["N", "2i", 0.2859, 0.8719, 0.0128], ["N", "2i", 0.3218, 0.299, 0.3229], ["H", "2i", -0.0036, 0.5165, 0.7449], ["H", "2i", 0.0306, 0.5965, 0.887], ["H", "2i", 0.164, 0.9543, 0.4354], ["H", "2i", 0.2079, 0.7428, 0.5716], ["H", "2i", 0.2205, 0.3582, 0.6284], ["H", "2i", 0.2146, 0.6785, 0.0223], ["H", "2i", 0.257, 0.5326, 0.7675], ["H", "2i", 0.3127, 0.5124, 0.4582], ["H", "2i", 0.3232, 0.1374, 0.515], ["H", "2i", 0.3484, 0.8023, 0.8256], ["H", "2i", 0.3589, 0.9199, 0.6413], ["H", "2i", 0.3648, 0.5081, 0.2195], ["H", "2i", 0.4901, 0.6751, 0.0223]], "relaxed_in": "r²SCAN+rVV10", "before_relaxation": {"source": "a measured one from the Crystallography Open Database", "space_group": "P-1", "cell": {"a": 6.72, "b": 10.282, "c": 10.555, "alpha": 86.13, "beta": 81.16, "gamma": 76.29}, "sites": [["Cu", "2i", 0.2136, 0.0103, 0.1464], ["C", "2i", 0.1187, 0.5071, 0.8204], ["C", "2i", 0.2057, 0.2671, 0.821], ["C", "2i", 0.2074, 0.8486, 0.3959], ["C", "2i", 0.2266, 0.1465, 0.8968], ["C", "2i", 0.2285, 0.7335, 0.4697], ["C", "2i", 0.2386, 0.264, 0.6881], ["C", "2i", 0.2789, 0.0241, 0.8315], ["C", "2i", 0.2806, 0.6119, 0.4112], ["C", "2i", 0.2893, 0.7306, 0.2095], ["C", "2i", 0.2921, 0.1424, 0.6258], ["C", "2i", 0.3033, 0.8962, 0.8957], ["C", "2i", 0.3117, 0.0253, 0.695], ["C", "2i", 0.3128, 0.6105, 0.2786], ["C", "2i", 0.3206, 0.7357, 0.0655], ["O", "2i", 0.1515, 0.3817, 0.8891], ["O", "2i", 0.1949, 0.1547, 0.0225], ["N", "2i", 0.1386, 0.1355, 0.2861], ["N", "2i", 0.2302, 0.2186, 0.2946], ["N", "2i", 0.2379, 0.8487, 0.2664], ["N", "2i", 0.2842, 0.875, 0.0183], ["N", "2i", 0.3155, 0.2994, 0.3096], ["H", "2i", 0.0087, 0.5137, 0.7703], ["H", "2i", 0.082, 0.5784, 0.8799], ["H", "2i", 0.1707, 0.9303, 0.4363], ["H", "2i", 0.2077, 0.737, 0.5587], ["H", "2i", 0.2248, 0.3439, 0.6399], ["H", "2i", 0.2257, 0.6915, 0.0347], ["H", "2i", 0.2431, 0.5138, 0.7646], ["H", "2i", 0.294, 0.5322, 0.4599], ["H", "2i", 0.3144, 0.1418, 0.5367], ["H", "2i", 0.3357, 0.8216, 0.8448], ["H", "2i", 0.347, 0.9447, 0.6528], ["H", "2i", 0.3498, 0.5297, 0.2366], ["H", "2i", 0.4607, 0.689, 0.0335]]}}, "measured": ["Measured at an unlisted temperature: a = 6.720 Å, b = 10.282 Å, c = 10.555 Å, α = 86.13°, β = 81.16° and γ = 76.29° (Sun, Acta Crystallographica E, 2008; COD 2217288). The relaxed volume is 6.8% smaller. In the measured cell, the relaxed fractional coordinates put every atom but H within 0.16 Å of its measured place, and every H within 0.36 Å. A measured place of H is often rough, above all where it was found with X-rays, which hardly see H and put it too near the atom that it is bonded to."], "notes_on_the_results": {"notes": ["DFT reaches this structure both by itself and after a learned potential has taken the relaxation's first steps. No distortion of lower symmetry was looked for, except any that an order of spins or orbitals brings, so the crystal may be unstable against one.", "Its volume ends 7% smaller than in the measured structure from which it began. The calculation leaves out thermal and zero-point expansion.", "The strongest bonds, judged by their lengths, form separate CuC₁₄O₂N₅H₁₃ groups, and the shortest contact between those is H–H at 2.26 Å. Between atoms other than H it is C–N at 3.11 Å.", "The band gap is indirect, from the zone-boundary point k = (0, 0, 0.5) to the zone-boundary point k = (0, 0.5, 0.5). The least direct gap lies at the zone-boundary point k = (0, 0.5, 0.5). Here k is in the reciprocal axes of the conventional cell."]}, "run_times": {"relaxation_and_ground_state": ["The learned potential PET-MAD, first guess at the structure, which DFT may not use (70 atoms): 1.7 min on 4 vCPUs (AMD EPYC).", "r²SCAN+rVV10 single point, 24 runs: from 8 s (70 atoms, 12 k-points, light settings) to 50 s (140 atoms, 6 k-points, spin-polarised, light settings) on 16 vCPUs, summing to 7.4 min.", "r²SCAN+rVV10 relaxation, 5 runs (70 atoms, spin-polarised): from 15 s (18 k-points, 2 steps) to 96 s (60 k-points, 3 steps) on 16 vCPUs (AMD EPYC), summing to 4.7 min.", "r²SCAN+rVV10 single point with band energies, 2 runs (70 atoms, 60 k-points, spin-polarised): 1.8 min (bands at 46 k-points) and 2.8 min (bands at 80 k-points) on 16 vCPUs (AMD EPYC).", "Together these used 4.6 vCPU-hours."]}}